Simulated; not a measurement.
{"formula": "Fr2RbMnO4", "space_group": "Imm2", "property": "magnetic ground state among collinear orders", "method": {"name": "r²SCAN+U (U = 1.7 eV on Mn)", "program": "dft", "known_error": "On oxides and halides with a U in our tests, it told rightly whether a magnet has a net moment or is an antiferromagnet in 158 of 184, missed measured ordered moments by 0.3 μB on average, and gave an order to 10 of 11 that really have none."}, "notes": ["The moments are spins alone, and a site's is that within a sphere whose radius is about 0.4 of its atom's shortest bond.", "The values with spin–orbit coupling rest on a further run, with no atom moved and the spins started along c. All the others leave it out.", "Nearly all the compounds of Fr from which the hull is built are copies of like elements' compounds, so a missing competing phase is likelier than usual.", "In our tests on oxides, the gap in r²SCAN with a U missed measured ones by 0.5 eV on average, and was about as often too wide as too narrow."], "caution": "Some of these results are doubtful; see the notes after them.", "structure": {"cell": {"a": 6.461, "b": 8.625, "c": 6.847}, "sites": [["Fr", "4d", 0, 0.2438, 0], ["Rb", "2a", 0, 0, 0.5222], ["Mn", "2b", 0, 0.5, 0.4439], ["O", "4c", 0.2879, 0, 0.7972], ["O", "4d", 0, 0.336, 0.5804]], "relaxed_in": "r²SCAN+U (U = 1.7 eV on Mn)", "starting_structure": "a guess, made by putting other elements into another crystal's structure, with its cell estimated from like compounds, by learned potentials and a fit to DFT's volumes"}, "values": {"magnetic_order": "antiferromagnetic", "kind_of_order_is_decided_in_this_method": false, "net_moment_μB_per_formula_unit": 0.0, "site_moments_μB": {"Mn": [1.56, -1.56]}, "with_spin_orbit": {"sizes_of_spin_moments_μB": {"Mn": 1.55}}, "without_it_on_the_same_k_points": {"sizes_of_spin_moments_μB": {"Mn": 1.56}}, "list_of_orders": [{"order": "the ground state's order (spins opposed in half of the Mn–Mn pairs at 6.38 Å, all at 6.46 Å and all at 6.85 Å)", "energy_meV_per_magnetic_atom": -0.3}, {"order": "spins opposed in half of the Mn–Mn pairs at 6.38 Å, all at 6.46 Å and none at 6.85 Å", "energy_meV_per_magnetic_atom": -0.2}, {"order": "parallel spins", "energy_meV_per_magnetic_atom": 0}, {"order": "spins opposed in half of the Mn–Mn pairs at 6.38 Å, none at 6.46 Å and all at 6.85 Å", "energy_meV_per_magnetic_atom": 0.1}, {"order": "spins opposed in all of the Mn–Mn pairs at 6.38 Å, none at 6.46 Å and none at 6.85 Å", "energy_meV_per_magnetic_atom": 0.4}]}, "ground_state": {"method": "r²SCAN+U", "program": "dft", "energy_above_hull_meV_per_atom": 17}, "notes_on_the_results": {"notes": ["By their coarse meshes of k-points, the list's energies can be several meV off.", "The lowest orders that were compared lie within 1 meV per magnetic atom of each other, so in this method the crystal would order only below about 10 K, if at all, unless other pairs of spins couple more strongly.", "The magnetic order is undecided, since the lowest states are too close to rank with confidence. One of them has a net moment of 2.0 μB per formula unit, and the values are for another. Spins are opposed in half of the Mn–Mn pairs at 6.38 Å and in all at 6.46 Å. The spins form alternating (101) layers, 4.7 Å apart. With its spins parallel, the net moment is 2.00 μB per formula unit, which counts the spin outside the spheres too.", "This is the lowest state found from six collinear starts. The list's distances and energies, per Mn, are from rougher runs with fewer k-points, on the structure relaxed from parallel spins. With the full k-points, and relaxed only where that promised a gain, this state lies 0.3 meV per Mn below parallel spins. Relaxing this order promised next to no gain, so its structure is the one to which the parallel start relaxed. The gap depends on the order: in r²SCAN+U and on the same k-points, another state, with a net moment of 2.0 μB per formula unit, has a gap that is 0.18 eV narrower. The list leaves out the state without moments, which lies at +1610.", "The electrons with a U may settle in several states, and this is the lowest that a search found in this cell."]}}